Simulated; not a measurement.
{"formula": "RbTl2CuBr5", "space_group": "I4cm", "property": "orbital make-up of the electronic states", "method": {"name": "r²SCAN+U+rVV10 (U = 3 eV on Cu), with Löwdin's projections of the states", "program": "our DFT code", "known_error": "In our tests on eleven compounds of Cr to Ni, VASP's U, which acts on other orbitals than our DFT code's, gave the d states 1 to 9 points more of the valence edge, in one made the lowest empty state another band's, and moved the d states' centre up by up to 0.4 eV and the anion's p down by up to 0.6 in the five where those were compared, while another choice of orbitals often changes a share by 10 to 60% of itself."}, "notes": ["Our DFT code projects the states on free atoms' orbitals, made orthogonal by Löwdin's method, and our own script averages over energy, so counts and shares are approximate.", "A shell's centre is the mean energy of the middle 80% of its filled states, over all its element's atoms, and its marks are the means around their 10% and 90% points. Its count includes its share of the bonds, so a formally empty shell has one too.", "Energies are from the Fermi level, and states are counted down to −12 eV, or −17 for Rb 4p, Tl 6s, Tl 6p and Br 4p. A shell may have gaps between its marks, so its centre is a mean and needn't be a level. Weight in a distant band can pull a mark far out, and the centre too.", "The U lowers the filled states of the shell that it acts on and raises the empty ones, so these figures depend on its size.", "Densities of states are of both spins, and are converged to about 5%, except beside narrow peaks and in dips. Those at the Fermi level are averaged over about 0.1 eV, so beside a steep edge they take in its tail.", "The empty d shell of Rb isn't projected on, though those of Ca, Sr and Ba are. So the other atoms' figures take in part of that weight, and can read up to about a fifth higher than they would beside one of those three.", "The rest of the states lies in shells that aren't named, such as most elements' outer s, or in no orbital, as between the atoms. Most metals' empty p shells aren't projected on, so their neighbours' counts and shares take in part of that weight.", "These states are calculated without spin–orbit coupling, which would split Br 4p, Rb 4p and Tl 6p.", "The remaining notes are on the crystal's structure and ground state.", "r²SCAN+U+rVV10 can choose the wrong magnetic order, or give one to a crystal that really has none.", "With a U, an order of the d orbitals can distort a crystal far more than it really does."], "caution": "The crystal's structure or ground state is in some doubt; see the notes after the results.", "structure": {"cell": {"a": 8.589, "c": 14.901}, "sites": [["Rb", "4a", 0, 0, 0], ["Tl", "8c", 0.1582, 0.6582, 0.2487], ["Cu", "4b", 0.5, 0, 0.4987], ["Br", "4a", 0, 0, 0.2487], ["Br", "8c", 0.1499, 0.6499, 0.8969], ["Br", "8c", 0.153, 0.653, 0.6026]], "relaxed_in": "r²SCAN+U+rVV10 (U = 3 eV on Cu)", "starting_structure": "a calculated one from the Alexandria database"}, "values": {"filled_shells": {"Rb 4p": {"electrons_per_atom": 6.0, "centre_eV": -9.68, "lower_mark_eV": -9.7, "upper_mark_eV": -9.6}, "Tl 6s": {"electrons_per_atom": 1.9, "centre_eV": -3.58, "lower_mark_eV": -5.2, "upper_mark_eV": -0.3}, "Tl 6p": {"electrons_per_atom": 0.9, "centre_eV": null, "lower_mark_eV": null, "upper_mark_eV": -1.0}, "Cu 3d": {"electrons_per_atom": 9.6, "centre_eV": -2.94, "lower_mark_eV": -4.0, "upper_mark_eV": -1.0}, "Br 4p": {"electrons_per_atom": 5.5, "centre_eV": -1.85, "lower_mark_eV": -4.0, "upper_mark_eV": -0.6}}, "states_at_the_fermi_level_per_eV_per_atom": 0.35, "mean_states_per_eV_per_atom_in_ranges_from_the_fermi_level": {"−1.5 to 0 eV": 1.13, "−0.3 to 0 eV": 0.71, "0 to 0.3 eV": 0.37, "0 to 1.5 eV": 0.074}, "shares_at_the_fermi_level_percent": {"Br 4p": 60, "Cu 3d": 18, "Tl 6s": 18, "Tl 6p": 2, "the rest": 1}, "states_at_the_fermi_level_per_eV_per_atom_of_its_element": {"Tl 6s": 0.29, "Tl 6p": 0.031, "Cu 3d": 0.58, "Br 4p": 0.38}}, "ground_state": {"method": "r²SCAN+U+rVV10", "program": "our DFT code", "energy_above_hull_meV_per_atom": 22, "magnetic_order": "antiferromagnetic", "kind_of_order_is_decided_in_this_method": false}, "notes_on_the_results": {"notes": ["Part of Tl 6p lies far down, among the s bands, which pull its lower mark down to −14.3 eV, and can pull its centre too, which comes out at −4.65 eV, so neither is given as a value.", "Within 1.5 eV of the Fermi level the density of states, per eV and atom and averaged over about 0.1 eV, is highest (1.79) at −0.80 eV. It stays above half of that from −1.98 to −0.53 eV, which reaches beyond those 1.5 eV. Within 1.5 eV of the Fermi level it is lowest (0.000) at the upper end of that range.", "The remaining notes are on the crystal's structure and ground state.", "The crystal's structure is within 0.1 Å of space group I4/mcm.", "The crystal's relaxation began in space group I4/mcm with 18 atoms in the primitive cell, and didn't keep that symmetry.", "The magnetic order is undecided, since the lowest states are too close to rank with confidence.", "The electrons with a U may settle in several states, and this is the lowest that a search found in this cell.", "The ground state's Fermi level lies about 0.2 eV below a gap of about 3.5 eV, with 4 holes between them for every 36 atoms.", "The crystal comes out as a metal with its U, which suits insulators: a U favours moments, and an order of charges or orbitals that would open a gap can be missed.", "Spin–orbit coupling takes the ground state's density of states at the Fermi level from 0.35 to 0.43 per eV per atom."]}, "run_times": {"this_property": ["Our DFT code, r²SCAN+U+rVV10 single point with density of states (36 atoms, 48 k-points, 294-point k-mesh for the density of states, spin-polarised): 8.9 min on 16 vCPUs (AMD EPYC)."]}}